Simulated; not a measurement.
{"formula": "Ca2FeAsO6", "space_group": "P4mm", "property": "band gap", "method": {"name": "HSE06, without phonons or spin–orbit coupling", "program": "dft", "known_error": "In our tests on 44 magnetic insulators of 3d metals, HSE06 missed the measured gap, mostly an edge of absorption, by 0.7 eV on average, and was usually too wide."}, "notes": ["Whether the gap is direct is judged in the zone of the magnetic cell, which is twice as large as the crystal's primitive cell and folds its bands.", "Excitations within a partly filled d shell can absorb light far below this gap.", "The remaining notes are on the crystal's structure and ground state.", "r²SCAN+U can choose the wrong magnetic order, or give one to a crystal that really has none."], "structure": {"cell": {"a": 5.131, "c": 4.551}, "sites": [["Ca", "2c", 0.5, 0, 0], ["Fe", "1a", 0, 0, 0.4586], ["As", "1b", 0.5, 0.5, 0.4426], ["O", "1a", 0, 0, 0.862], ["O", "1b", 0.5, 0.5, 0.8179], ["O", "4d", 0.2627, 0.2627, 0.3371]], "relaxed_in": "r²SCAN+U (U = 2.5 eV on Fe)", "starting_structure": "a calculated one from the Alexandria database"}, "values": {"band_gap_eV": 3.9, "gap_type": "indirect", "least_direct_gap_eV": 4.03, "sizes_of_the_largest_moments_within_atomic_spheres_μB": {"Fe": 3.81, "O": 0.25}}, "ground_state": {"method": "r²SCAN+U", "program": "dft", "energy_above_hull_meV_per_atom": 126, "band_gap_eV": 2.68, "magnetic_order": "antiferromagnetic"}, "run_times": {"this_property": ["HSE06 single point with band energies (20 atoms, 3×3×3 k-mesh, bands at 5 k-points, spin-polarised): 40 s on 16 vCPUs (AMD EPYC)."]}}